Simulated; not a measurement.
{"formula": "YSeF", "space_group": "P2_1/m", "property": "orbital make-up of the electronic states", "method": {"name": "r²SCAN, with Löwdin's projections of the states", "program": "our DFT code", "known_error": "In our tests on 61 crystals, our DFT code and VASP agreed within 0.05 eV on a centre and 1 point on a share nine times in ten, but another choice of orbitals often changes a share by 10 to 60% of itself, and typically moves a centre by 0.1 eV, or by 0.3 for an early metal's d and 0.7 for a metal's p."}, "notes": ["Our DFT code projects the states on free atoms' orbitals, made orthogonal by Löwdin's method, and our own script averages over energy, so counts and shares are approximate.", "A shell's centre is the mean energy of the middle 80% of its filled states, over all its element's atoms, and its marks are the means around their 10% and 90% points. Its count includes its share of the bonds, so a formally empty shell has one too.", "What a shell has below the lowest energy that is counted, as in the 2s bands of N, O and F, is left out, so its count can be short.", "Energies are from the valence-band top, and states are counted down to −12 eV. A shell may have gaps between its marks, so its centre is a mean and needn't be a level. Weight in a distant band can pull a mark far out, and the centre too.", "The shares of the highest filled and the lowest empty state are means over any states that are degenerate with them. Those within 0.3 eV can differ, since a flatter band nearby can outweigh that state.", "The rest of the states lies in shells that aren't named, such as most elements' outer s, or in no orbital, as between the atoms. Most metals' empty p shells aren't projected on, so their neighbours' counts and shares take in part of that weight.", "The d shell of Y is wide enough to take in part of the neighbours' states, so its weight in the filled states can be too high.", "These states are calculated without spin–orbit coupling, which would split Se 4p.", "The remaining notes are on the crystal's structure and ground state.", "The gap in r²SCAN is typically 20 to 30% too narrow, by our tests."], "values": {"filled_shells": {"Y 4d": {"electrons_per_atom": 1.4, "centre_eV": -3.57, "lower_mark_eV": -10.0, "upper_mark_eV": -1.1}, "Se 4p": {"electrons_per_atom": 4.8, "centre_eV": -1.64, "lower_mark_eV": -2.8, "upper_mark_eV": -0.7}, "F 2p": {"electrons_per_atom": 5.6, "centre_eV": -5.69, "lower_mark_eV": -7.0, "upper_mark_eV": -4.6}}, "shares_within_0.3_eV_of_the_valence_band_top_percent": {"Se 4p": 90, "Y 4d": 7, "F 2p": 1, "the rest": 2}, "shares_within_0.3_eV_of_the_conduction_band_bottom_percent": {"Y 4d": 86, "Se 4p": 6, "F 2p": 2, "the rest": 6}, "shares_of_the_highest_filled_state_percent": {"Se 4p": 94, "Y 4d": 4, "F 2p": 1, "the rest": 1}, "shares_of_the_lowest_empty_state_percent": {"Y 4d": 85, "Se 4p": 6, "F 2p": 1, "the rest": 7}}, "structure": {"cell": {"a": 9.982, "b": 4.086, "c": 13.033, "beta": 104.73}, "sites": [["Y", "2e", 0.0389, 0.25, 0.3799], ["Y", "2e", 0.377, 0.25, 0.8864], ["Y", "2e", 0.5443, 0.25, 0.3726], ["Y", "2e", 0.8831, 0.25, 0.8609], ["Se", "2e", 0.1602, 0.25, 0.9885], ["Se", "2e", 0.3289, 0.25, 0.4819], ["Se", "2e", 0.5868, 0.25, 0.7708], ["Se", "2e", 0.7579, 0.25, 0.2642], ["F", "2e", 0.0859, 0.25, 0.2062], ["F", "2e", 0.5503, 0.25, 0.0444], ["F", "2e", 0.9128, 0.25, 0.6935], ["F", "2e", 1.0189, 0.25, 0.5501]], "relaxed_in": "r²SCAN", "starting_structure": "a calculated one from the Materials Project"}, "ground_state": {"method": "r²SCAN", "program": "our DFT code", "energy_above_hull_meV_per_atom": 12, "magnetic_order": "none"}, "run_times": {"this_property": ["Our DFT code, r²SCAN single point with density of states (24 atoms, 54 k-points, 420-point k-mesh for the density of states): 74 s on 16 vCPUs (AMD EPYC)."]}}